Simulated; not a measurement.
{"formula": "In3Te4", "space_group": "R-3m", "property": "orbital make-up of the electronic states", "method": {"name": "r²SCAN+rVV10, with Löwdin's projections of the states", "program": "our DFT code", "known_error": "In our tests on 61 crystals, our DFT code and VASP agreed within 0.05 eV on a centre and 1 point on a share nine times in ten, but another choice of orbitals often changes a share by 10 to 60% of itself, and typically moves a centre by 0.1 eV, or by 0.3 for an early metal's d and 0.7 for a metal's p."}, "notes": ["Our DFT code projects the states on free atoms' orbitals, made orthogonal by Löwdin's method, and our own script averages over energy, so counts and shares are approximate.", "A shell's centre is the mean energy of the middle 80% of its filled states, over all its element's atoms, and its marks are the means around their 10% and 90% points. Its count includes its share of the bonds, so a formally empty shell has one too.", "Energies are from the Fermi level, and states are counted down to −17 eV. A shell may have gaps between its marks, so its centre is a mean and needn't be a level. Weight in a distant band can pull a mark far out, and the centre too.", "Densities of states are of both spins, and are converged to about 5%, except beside narrow peaks and in dips. Those at the Fermi level are averaged over about 0.1 eV, so beside a steep edge they take in its tail.", "The rest of the states lies in shells that aren't named, such as most elements' outer s, or in no orbital, as between the atoms.", "These states are calculated without spin–orbit coupling, which would split In 5p and Te 5p."], "structure": {"cell": {"a": 4.279, "c": 41.022}, "sites": [["In", "3a", 0, 0, 0], ["In", "6c", 0, 0, 0.4257], ["Te", "6c", 0, 0, 0.1279], ["Te", "6c", 0, 0, 0.2907]], "relaxed_in": "r²SCAN+rVV10", "starting_structure": "a calculated one from the Materials Project"}, "values": {"filled_shells": {"In 5s": {"electrons_per_atom": 1.2, "centre_eV": -5.63, "lower_mark_eV": -9.9, "upper_mark_eV": -1.8}, "In 5p": {"electrons_per_atom": 1.7, "centre_eV": null, "lower_mark_eV": null, "upper_mark_eV": -1.5}, "Te 5s": {"electrons_per_atom": 1.7, "centre_eV": -11.21, "lower_mark_eV": -12.3, "upper_mark_eV": -7.2}, "Te 5p": {"electrons_per_atom": 4.3, "centre_eV": -2.75, "lower_mark_eV": -5.7, "upper_mark_eV": -1.0}}, "states_at_the_fermi_level_per_eV_per_atom": 0.18, "mean_states_per_eV_per_atom_in_ranges_from_the_fermi_level": {"−1.5 to 0 eV": 0.47, "−0.3 to 0 eV": 0.15, "0 to 0.3 eV": 0.26, "0 to 1.5 eV": 0.33}, "shares_at_the_fermi_level_percent": {"Te 5p": 42, "In 5s": 31, "In 5p": 22, "Te 5s": 2, "the rest": 3}, "states_at_the_fermi_level_per_eV_per_atom_of_its_element": {"In 5s": 0.13, "In 5p": 0.092, "Te 5s": 0.007, "Te 5p": 0.13}}, "ground_state": {"method": "r²SCAN+rVV10", "program": "our DFT code", "energy_above_hull_meV_per_atom": 23, "magnetic_order": "none"}, "notes_on_the_results": {"notes": ["Part of In 5p lies far down, among the s bands, which pull its lower mark down to −11.7 eV, and can pull its centre too, which comes out at −4.92 eV, so neither is given as a value.", "Within 1.5 eV of the Fermi level the density of states, per eV and atom and averaged over about 0.1 eV, is highest (0.94) at −1.10 eV. Within 1.5 eV of the Fermi level it is lowest (0.13) at −0.40 eV."]}, "run_times": {"this_property": ["Our DFT code, r²SCAN+rVV10 single point with density of states (7 atoms, 10×10×10 k-mesh, 18×18×18 k-mesh for the density of states): 58 s on 16 vCPUs (Intel Xeon)."]}}